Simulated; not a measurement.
{"formula": "CaSn3Br8", "space_group": "R-3m", "property": "spin–orbit splittings at the band edges", "method": {"name": "r²SCAN with spin–orbit coupling", "program": "dft", "known_error": "In our tests on 11 semiconductors with no atom heavier than tellurium, r²SCAN's split-off energies were typically 5% under the measured ones (in Carrier and Wei, arXiv:cond-mat/0403409), while its gaps are usually too narrow, and its spin splittings have had only one test against measurement (Sakano et al., arXiv:1205.3005)."}, "notes": ["The bands, and so the gap, were made self-consistent with spin–orbit coupling, with no atom moved.", "The crystal has an inversion, which with time reversal keeps every level twofold, so no band's spins are split.", "Coordinates of k are in the reciprocal axes of the conventional cell.", "The remaining notes are on the crystal's structure and ground state.", "The gap of a halide in r²SCAN+rVV10 is typically 25 to 35% too narrow, by our tests."], "caution": "Some of these results are doubtful; see the notes after them.", "values": {"r²SCAN_gap_without_the_coupling_eV": 2.56, "r²SCAN_gap_with_the_coupling_eV": 2.51, "valence_top_at": "zone-boundary point k = (0, 0.5, 1)", "conduction_bottom_at": "zone-boundary point k = (0, 0, 1.5)", "valence_spin_splitting_meV": 0, "valence_spin_splitting_coefficient_α_eV_Å": 0, "conduction_spin_splitting_meV": 0, "conduction_spin_splitting_coefficient_α_eV_Å": 0}, "structure": {"cell": {"a": 8.625, "c": 18.731}, "sites": [["Ca", "3a", 0, 0, 0], ["Sn", "9e", 0.5, 0, 0], ["Br", "6c", 0, 0, 0.2451], ["Br", "18h", 0.1619, 0.8381, 0.0855]], "relaxed_in": "r²SCAN+rVV10", "starting_structure": "a calculated one from the Alexandria database"}, "ground_state": {"method": "r²SCAN+rVV10", "program": "dft", "energy_above_hull_meV_per_atom": 36, "magnetic_order": "none"}, "notes_on_the_results": {"notes": ["Without the coupling, the valence edge at the zone-boundary point k = (0, 0.5, 1) has three levels within 279 meV. With it, the second pair of levels there lies 185 meV lower than the first, and the third 273 meV lower. The closest fit to one threefold level has a split-off energy of under 1 meV. That doesn't count as a value, since the fit misses one of the levels by 5.0 meV.", "Without the coupling, the conduction edge isn't a threefold level that lies clear of the other bands, so it gets no split-off energy."]}, "run_times": {"this_property": ["r²SCAN single point, 2 runs (12 atoms): 8 s (3×3×3 k-mesh) and 12 s (98 k-points) on 4 vCPUs.", "r²SCAN single point with band energies, 2 runs (12 atoms, 3×3×3 k-mesh): 13 s (bands at 24 k-points) and 19 s (bands at 43 k-points) on 4 vCPUs (AMD EPYC).", "r²SCAN+SOC single point with band energies (12 atoms, 3×3×3 k-mesh, with a search for the band edges over many further k-points): 8 s on 16 vCPUs (AMD EPYC).", "Together these used 5.6 vCPU-minutes."]}}